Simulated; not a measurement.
{"formula": "AgInTeSe", "space_group": "Cc", "property": "point defect", "of": {"defect": "Se vacancy"}, "method": {"name": "r²SCAN+rVV10 supercell at one k-point, searched from several starting structures in PBEsol, corrected for its size, and set against HSE06's band edges", "program": "VASP 6.6.1, with our DFT code for the band edges and the permittivity, and pydefect 0.10.1 for the correction", "known_error": "Seven anion vacancies' levels were 0.6 eV from measured ones on average; formation energies were 0.5 eV off for Schottky and Frenkel pairs, nearly all in halides, and a like calculation of neutral oxygen vacancies was 0.8 eV off."}, "notes": ["The remaining notes are on the crystal's structure and ground state.", "r²SCAN+rVV10 puts Cu's and Ag's filled d levels too high, so such a compound's gap is typically 0.6 to 1.1 eV too narrow, and can close.", "With spin–orbit coupling a gap in r²SCAN+rVV10 is usually too narrow, so it needn't be nearer the real one than the gap without."], "caution": "Some of these results are doubtful; see the notes after them.", "values": {"host_band_gap_eV": 0.92, "stable_charges": [2, 0, -1], "transition_levels": [{"charges": "+2/0", "above_valence_band_eV": 0.06, "below_conduction_band_eV": 0.86}, {"charges": "0/-1", "above_valence_band_eV": 0.68, "below_conduction_band_eV": 0.25}], "formation_energy_with_fermi_level_at_valence_band_top_eV": {"+2": 1.57, "0": 1.7, "-1": 2.37, "-2": 3.54}, "formation_energy_with_fermi_level_in_mid_gap_eV": 1.7, "growth_for_these_energies": {"favours_the_defect": "most", "chemical_potentials_from_elements_at_0_K_eV": {"Se": -0.59}, "in_equilibrium_with": ["the phases into which the crystal would decompose, in its place", "elemental Ag", "solid Ag₂Te from the Materials Project", "solid AgIn₃Se₅ (structure by analogy)", "solid AgInTe₂ from the Materials Project"]}, "opposite_growth": {"chemical_potentials_from_elements_at_0_K_eV": {"Se": -0.35}, "in_equilibrium_with": ["the phases into which the crystal would decompose, in its place", "elemental Te", "solid Ag₂Te from the Materials Project", "solid AgIn₃Se₅ (structure by analogy)", "solid AgInTe₂ from the Materials Project"], "adds_to_formation_energy_eV": 0.24}, "unpaired_electrons": {"+2": 0, "0": 0, "-1": 1}}, "structure": {"cell": {"a": 8.888, "b": 8.899, "c": 7.527, "beta": 125.23}, "sites": [["Ag", "4a", 0, 0.1396, 0], ["In", "4a", 0.0198, 0.383, 0.4984], ["Te", "4a", 0.135, 0.1214, 0.7482], ["Se", "4a", 0.1362, 0.3796, 0.2495]], "relaxed_in": "r²SCAN+rVV10", "starting_structure": "a calculated one from the Open Quantum Materials Database"}, "ground_state": {"method": "r²SCAN+rVV10", "program": "our DFT code", "energy_above_hull_meV_per_atom": 7, "magnetic_order": "none"}, "notes_on_the_results": {"notes": ["Charges from +2 to −2 were calculated, in a supercell of 48 atoms whose images lie 11.7 Å apart. There, at one mean-value k-point, away from Γ, VASP relaxed 13 defect structures with PBEsol, and then, with r²SCAN+rVV10, the best at each charge that the defect held. A relaxation stops, often at its first step in the second functional, once it is predicted to gain under 4 meV more in the first or 8 meV in the second, and that gain is counted. One that runs out of steps may have up to 50 meV left. The size correction (after Kumagai and Oba) uses a static permittivity of 10.3 to 11.2 by axis, from our DFT code's perturbation theory with r²SCAN. That functional gives this crystal a direct gap of only 0.48 eV, so the permittivity is a rough one, from a coarse k-mesh that avoids the points of high symmetry.", "Aligned by the mean electrostatic potential, HSE06's valence-band top lies 0.29 eV below r²SCAN+rVV10's, and its conduction-band bottom 0.20 eV above r²SCAN+rVV10's, whose gap is 0.43 eV with the supercell's settings. These values leave out spin–orbit coupling, which narrows the ground state's gap by 0.10 eV. Unless it is said below, a deep level stays put while those edges move, so its depth changes by that edge's shift.", "The level (+2/0) takes more than one electron at once (negative U), and there the charge +1 lies 0.43 eV higher with its electron self-trapped (and its self-interaction taken out).", "At a charge of +2, its 2 nearest In (at first 2.61 Å away) move about 0.85 Å outwards, and its 2 nearest Ag (at first 2.64 Å away) move about 0.75 Å outwards. At a charge of 0, its 2 nearest In (at first 2.61 Å away) move about 0.55 Å inwards, and its 2 nearest Ag (at first 2.64 Å away) move about 0.7 Å outwards. At a charge of −1, with one unpaired electron and 49% of the atoms' spin on two In, one Te and one Se, its 2 nearest In (at first 2.61 Å away) move about 0.5 Å inwards, and its 2 nearest Ag (at first 2.64 Å away) move about 0.9 Å inwards.", "These energies put the crystal 7 meV per atom above its competing phases of other formulas, which is within the functional's error, so it is taken as level with them, which narrows the chemical potentials' range or fixes them.", "The following capture's numbers are only for information, and aren't settled, since one of its two states is never stable. At a charge of +1 the defect can capture a hole from the valence-band top, which frees 0.49 eV. The atoms then move, by 13.0 amu^½ Å in mass-weighted distance, and give 0.59 eV to phonons, which is more than that, so it gives off no light. Of that relaxation, 0.04 eV is the correction for the cell's size, mostly for the ions' polarisation beyond it. The motion and its forces are only those within the cell. By the forces that set off that motion, the phonons' mean energy is 8 meV, and so the Huang–Rhys factor is 74. The two states' parabolas cross 0.00 eV up, which is the classical barrier to capture without light. Any error in HSE06's gap passes into these energies. This capture is at the level (+2/+1), 0.49 eV above the valence-band top and 0.43 eV below the conduction-band bottom. That isn't among the levels above, since the state at a charge of +1 misses being stable by 0.43 eV where it comes nearest. In that state the electron traps itself. 28% of its orbital is on one In, with 24% in all on two Te and 8% on one Se nearby. The In's bond to Se, of 2.56 Å, lengthens by 0.14 Å, and its 2 bonds to Te, of 2.72 Å, lengthen by 0.16 Å. The In moves 1.09 Å relative to those neighbours.", "That near the valence-band top, and at so high a charge, (+2/0) may not lie in the gap at all, given the error of the correction for the cell's size.", "With the Fermi level at the valence-band top, the formation energy is 2.07 eV at a charge of +1. By these runs that charge is never stable.", "The level (+2/0) lies inside r²SCAN's own valence band, and would leave the gap if it moved with that edge to HSE06's."]}, "run_times": {"this_property": ["Our DFT code, r²SCAN single point, 2 runs (8 atoms): 12 s (36 k-points) and 30 s (180 k-points) on 4 vCPUs (AMD EPYC).", "Our DFT code, r²SCAN single point with band energies (8 atoms, 100 k-points, bands at 146 k-points): 18 s on 16 vCPUs (AMD EPYC).", "Our DFT code, r²SCAN single point with band energies (8 atoms, 100 k-points, bands at 5 k-points): 19 s on 4 vCPUs (AMD EPYC).", "Our DFT code, HSE06 single point with band energies (8 atoms, 75 k-points, bands at 1 k-point): 2.7 min on 16 vCPUs (AMD EPYC).", "Our DFT code, HSE06 single point (8 atoms, 75 k-points): 2.3 min on 16 vCPUs (AMD EPYC).", "Our DFT code, r²SCAN single point with band energies (8 atoms, 75 k-points, bands at 4 k-points): 14 s on 4 vCPUs (AMD EPYC).", "Our DFT code, r²SCAN DFPT permittivity and Born charges with their ground state (8 atoms, 32 k-points): 2.3 min on 16 vCPUs (AMD EPYC).", "Our DFT code, r²SCAN DFPT Γ-point phonons with their ground state (8 atoms, 32 k-points): 12 min on 16 vCPUs (AMD EPYC).", "pydefect, finite-size charge corrections, 17 runs: 2 to 4 s each on 4 vCPUs (AMD EPYC), summing to 37 s.", "Its runs, timed or not, include those on the perfect crystal, and any on an element, but not those behind its hull of competing phases."]}}